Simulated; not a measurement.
{"formula": "Zr4Os2N", "space_group": "Fd-3m", "property": "plasma frequency and Fermi velocity", "method": {"name": "r²SCAN", "program": "The DFT code and BoltzTraP2 26.3.1", "known_error": "In our tests on 28 metals, its plasma frequencies missed the measured ones by 13% in the median and were mostly too high, most of all in the magnets Fe and FeSn, at 1.7 and 2.6 times the measured."}, "notes": ["BoltzTraP2 interpolated the bands from 286 irreducible k-points. The sums over the Fermi surface are at 300 K, without spin–orbit coupling. The plasma frequency is Drude's, unscreened. All electrons are taken to have one mean free path λ, which isn't calculated. Correlations that make electrons heavier are left out."], "values": {"plasma_frequency_eV": 1.62, "rms_fermi_velocity_1e5_m_per_s": 2.36, "resistivity_times_mean_free_path_1e-16_ohm_m2": 48.8}, "structure": {"origin_choice": 2, "cell": {"a": 12.39}, "sites": [["Zr", "16c", 0, 0, 0], ["Zr", "48f", 0.4399, 0.125, 0.125], ["Os", "32e", 0.2113, 0.2113, 0.2113], ["N", "16d", 0.5, 0.5, 0.5]], "relaxed_in": "r²SCAN", "starting_structure": "a calculated one from the Materials Project"}, "ground_state": {"method": "r²SCAN", "program": "dft", "energy_above_hull_meV_per_atom": 32, "magnetic_order": "none"}, "notes_on_the_results": {"notes": ["On their own k-mesh, these sums have 0.31 states per eV and atom at the Fermi level.", "The remaining notes are on the crystal's structure and ground state.", "Spin–orbit coupling takes the ground state's density of states at the Fermi level from 0.33 to 0.41 per eV per atom."]}, "run_times": {"this_property": ["r²SCAN single point with band energies, 4 runs (28 atoms, 5×5×5 k-mesh): from 23 s (bands at 22 k-points) to 4.7 min (bands at 120 k-points) on 4 vCPUs, summing to 7.9 min.", "r²SCAN single point with band energies, 3 runs (28 atoms, 5×5×5 k-mesh): from 58 s (bands at 286 k-points) to 1.7 min (bands at 320 k-points) on 16 vCPUs, summing to 3.7 min.", "r²SCAN single point with band energies, 2 runs (28 atoms, 5×5×5 k-mesh, bands at 320 k-points): 5 s each on one H100 GPU.", "BoltzTraP2, band interpolation and Boltzmann transport, 5 runs (28 atoms): from 3 s (9 bands, 22 irreducible k-points) to 9 s (10 bands, 286 irreducible k-points) on 4 vCPUs (AMD EPYC), summing to 25 s.", "Together these used 92 vCPU-minutes and 10 s of an H100."]}}